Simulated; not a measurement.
{"formula": "Hf4Fe2In5", "space_group": "P2/m", "property": "magnetic moments under pressure", "method": {"name": "r²SCAN, from cells of slightly less and more volume with the shape and atoms relaxed, at 0 K", "program": "dft", "known_error": "In our tests of r²SCAN on three strongly magnetic metals, the net moment's fall with pressure was within 12% of the measured one in two of them, but three times too small in YFe₂, and in 29 crystals whose d ln m/d ln V was 1 or more, another meta-GGA found no magnetic order in half, and typically differed by a factor of two in the rest."}, "notes": ["The values leave out spin–orbit coupling.", "The remaining notes are on the crystal's structure and ground state.", "r²SCAN puts the magnetic metals Cr, Fe and Co too low in energy beside many of their compounds, so one that has been made can seem unstable, most of all where that element is among its competing phases.", "r²SCAN can give a metal moments that are too large, or that the real one lacks, and can choose the wrong order."], "values": {"log_moment_slope_with_log_volume": 1.84, "hydrostatic_bulk_modulus_GPa": 98.4}, "structure": {"cell": {"a": 7.515, "b": 3.267, "c": 9.037, "beta": 94.84}, "sites": [["Hf", "2m", 0.3009, 0, 0.5632], ["Hf", "2m", 0.3133, 0, 0.1593], ["Fe", "2n", 0.4246, 0.5, 0.3681], ["In", "1b", 0, 0.5, 0], ["In", "2n", 0.0408, 0.5, 0.3348], ["In", "2n", 0.3477, 0.5, 0.8617]], "relaxed_in": "r²SCAN", "starting_structure": "a calculated one, made by putting other elements into a structure from the Materials Project or the Crystallography Open Database and relaxing it with the learned potential PET-OMat"}, "ground_state": {"method": "r²SCAN", "program": "dft", "energy_above_hull_meV_per_atom": 7, "magnetic_order": "ferromagnetic"}, "notes_on_the_results": {"notes": ["With 2% less and more volume (steps of 0.02 in ln V), and the shape and atoms relaxed, in the same magnetic order, the pressure changes by +2.06 and −1.87 GPa, which is a bulk modulus of 98.4 GPa. Each 1% of volume changes a by 0.37%, b by 0.35% and c by 0.27%, and the angles too.", "The integral of the spin density's size, which is 0.40 μB per atom, changes by −3.71% when squeezed and by +3.65% when stretched, so d ln m/d ln V is 1.84. The net moment changes by −0.060 and +0.060 μB per formula unit."]}, "run_times": {"this_property": ["r²SCAN relaxation in a fixed cell, 7 runs (11 atoms, 400 k-points, spin-polarised): from 72 s to 3.5 min (both of those: 4 steps) on 16 vCPUs, summing to 15 min."]}}